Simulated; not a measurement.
{"formula": "Li2PdRh2O6", "space_group": "C2/m", "property": "band gap", "method": {"name": "HSE06, without phonons or spin–orbit coupling, but for the values that name the coupling", "program": "dft", "known_error": "In our tests on 13 compounds of Ru, Rh or Os without moments, to which it gave under 2.3 eV, HSE06's gap was always wider than the measured one, by 0.35 eV on average."}, "notes": ["HSE06's band edges were sought on its k-mesh, at points where the ground state's bands lie at or near their edges, and where its own levels pointed to a narrower gap. So a place that symmetry doesn't fix is usually taken from those bands, and is only rough.", "Coordinates of k are in the reciprocal axes of the conventional cell."], "values": {"band_gap_eV": 1.95, "gap_type": "indirect", "valence_top_at": "near k = (0.11, 0.67, 0.37)", "conduction_bottom_at": "near k = (0.2, 1, 0.32)", "least_direct_gap_eV": 2.0, "least_direct_gap_at": "near k = (0.15, 1, 0.33)", "band_gap_with_spin_orbit_eV": 1.94}, "structure": {"cell": {"a": 5.25, "b": 9.12, "c": 5.063, "beta": 110.06}, "sites": [["Li", "4g", 0, 0.1626, 0], ["Pd", "2c", 0, 0, 0.5], ["Rh", "4h", 0, 0.335, 0.5], ["O", "4i", 0.2497, 0, 0.2755], ["O", "8j", 0.2346, 0.1692, 0.7183]], "relaxed_in": "r²SCAN", "starting_structure": "a calculated one from the Alexandria database"}, "ground_state": {"method": "r²SCAN", "program": "dft", "energy_above_hull_meV_per_atom": 69, "band_gap_eV": 0.73, "magnetic_order": "none"}, "notes_on_the_results": {"notes": ["At their nearest, the two edges' k-points lie 0.25 Å⁻¹ apart.", "The gap with spin–orbit coupling is HSE06's, less the 0.01 eV that the coupling takes from the gap in r²SCAN on this structure."]}, "run_times": {"this_property": ["HSE06 single point with band energies (11 atoms, 135 k-points, bands at 9 k-points): 23 s on 16 vCPUs (Intel Xeon).", "r²SCAN+SOC single point with band energies (11 atoms, 135 k-points, with a search for the band edges over many further k-points): 12 s on 16 vCPUs (Intel Xeon).", "Together these used 9.3 vCPU-minutes.", "Of these, the runs added for a study of the band edges with spin–orbit coupling (methods run: r²SCAN+SOC) used 3.2 vCPU-minutes.", "A calculation may also rest on runs that weren't added for it."]}}